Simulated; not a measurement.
{"formula": "C22H28Cl6O2Sn2", "space_group": "P-1", "property": "Bader charges", "method": {"name": "r²SCAN+rVV10, with Bader's analysis of the density", "program": "our DFT code", "known_error": "In our tests on over 100 crystals, our DFT code's and VASP's mean charges of an element differed by 0.01 e in the median, and by about 0.3 e at most, in perchlorates, where our DFT code's match a calculation with all the electrons."}, "notes": ["Sites are numbered by element in the order of the structure's list, and are given only where an element's atoms differ by 0.05 e or more.", "A Bader charge is not an oxidation state: in a salt it's usually smaller, and in an alloy it also counts how the atoms share the space.", "Our own script averages the atoms' charges, and gives any maximum of the density on a bond between two like atoms of a non-metal or metalloid to those atoms.", "The values leave out spin–orbit coupling.", "The remaining notes are on the crystal's structure and ground state.", "In a crystal of molecules, the gap in r²SCAN+rVV10 was typically 35 to 45% narrower than by G₀W₀ in our tests."], "values": {"mean_charges_e": {"Sn": 1.94, "H": 0.04, "C": 0.03, "O": -1.12, "Cl": -0.6}, "charges_of_unlike_sites_e": {"H1": 0.06, "H2": 0.08, "H3": 0.04, "H4": 0.05, "H5": 0.07, "H6": 0.03, "H7": 0.04, "H8": 0.04, "H9": 0.02, "H10": 0.03, "H11": 0.05, "H12": 0.03, "H13": 0.03, "H14": 0.04, "C1": -0.03, "C2": -0.01, "C3": -0.04, "C4": -0.01, "C5": -0.04, "C6": 0.44, "C7": -0.03, "C8": -0.39, "C9": 0.03, "C10": 0.02, "C11": 0.42, "Cl1": -0.58, "Cl2": -0.63, "Cl3": -0.59}, "mean_basin_volumes_Å3": {"Sn": 15.6, "H": 6.4, "C": 9.8, "O": 11.9, "Cl": 33.2}}, "structure": {"cell": {"a": 7.131, "b": 7.202, "c": 13.578, "alpha": 99.76, "beta": 91.9, "gamma": 105.97}, "sites": [["Sn", "2i", 0.2058, 0.0792, 0.1614], ["H", "2i", 0.0606, 0.4771, 0.7139], ["H", "2i", 0.0994, 0.2707, 0.365], ["H", "2i", 0.1717, 0.1906, 0.6507], ["H", "2i", 0.2712, 0.9752, 0.5959], ["H", "2i", 0.2657, 0.2962, 0.0211], ["H", "2i", 0.3405, 0.3885, 0.4198], ["H", "2i", 0.3223, 0.3262, 0.8207], ["H", "2i", 0.3789, 0.6903, 0.5324], ["H", "2i", 0.3476, 0.6904, 0.8638], ["H", "2i", 0.3607, 0.5735, 0.9644], ["H", "2i", 0.3862, 0.1113, -0.0027], ["H", "2i", 0.4164, 0.5405, 0.6925], ["H", "2i", 0.4305, 0.6198, 0.1364], ["H", "2i", 0.4863, 0.6648, 0.3205], ["C", "2i", 0.0096, 0.6213, 0.3551], ["C", "2i", 0.0358, 0.9151, 0.4798], ["C", "2i", 0.0528, 0.2162, 0.6086], ["C", "2i", 0.1638, 0.5829, 0.406], ["C", "2i", 0.1947, 0.8782, 0.5282], ["C", "2i", 0.223, 0.4011, 0.3697], ["C", "2i", 0.2567, 0.715, 0.492], ["C", "2i", 0.3667, 0.2297, 0.0543], ["C", "2i", 0.4408, 0.621, 0.9015], ["C", "2i", 0.4625, 0.441, 0.8309], ["C", "2i", 0.4836, 0.5257, 0.2724], ["O", "2i", 0.2868, 0.3963, 0.2691], ["Cl", "2i", 0.1124, 0.9129, 0.8007], ["Cl", "2i", 0.0938, 0.7426, 0.0747], ["Cl", "2i", 0.3959, 0.0158, 0.2901]], "relaxed_in": "r²SCAN+rVV10", "starting_structure": "a measured one from the Crystallography Open Database"}, "ground_state": {"method": "r²SCAN+rVV10", "program": "our DFT code", "energy_above_hull_meV_per_atom": 128, "magnetic_order": "none"}, "notes_on_the_results": {"notes": ["The remaining notes are on the crystal's structure and ground state.", "Its volume ends 7% smaller than in the measured structure from which it began. The calculation leaves out thermal and zero-point expansion."]}, "run_times": {"this_property": ["Our DFT code, r²SCAN+rVV10 single point with Bader charges (60 atoms, 72 k-points): 65 s on 16 vCPUs (Intel Xeon)."]}}